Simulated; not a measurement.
{"formula": "Ti3Cu4Al2", "space_group": "P-3m1", "property": "Bader charges", "method": {"name": "r²SCAN, with Bader's analysis of the density", "program": "our DFT code", "known_error": "In our tests on over 100 crystals, our DFT code's and VASP's mean charges of an element differed by 0.01 e in the median, and by about 0.3 e at most, in perchlorates, where our DFT code's match a calculation with all the electrons."}, "notes": ["Sites are numbered by element in the order of the structure's list, and are given only where an element's atoms differ by 0.05 e or more.", "A Bader charge is not an oxidation state: in a salt it's usually smaller, and in an alloy it also counts how the atoms share the space.", "Our own script averages the atoms' charges, and gives any maximum of the density on a bond between two like atoms of a non-metal or metalloid to those atoms.", "Electrons between the atoms, as in an electride, count as an atom's unless the density has a maximum there.", "The remaining notes are on the crystal's structure and ground state.", "r²SCAN can give a metal moments that are too large, or that the real one lacks, and can choose the wrong order."], "caution": "The crystal's structure or ground state is in some doubt; see the notes after the results.", "structure": {"cell": {"a": 4.263, "c": 7.957}, "sites": [["Ti", "1a", 0, 0, 0], ["Ti", "2d", "1/3", "2/3", 0.4227], ["Cu", "2c", 0, 0, 0.3375], ["Cu", "2d", "1/3", "2/3", 0.0961], ["Al", "2d", "1/3", "2/3", 0.7782]], "relaxed_in": "r²SCAN", "starting_structure": "a calculated one from the Alexandria database"}, "values": {"mean_charges_e": {"Ti": 1.11, "Cu": -1.24, "Al": 0.82}, "charges_of_unlike_sites_e": {"Ti1": 1.35, "Ti2": 0.99}, "mean_basin_volumes_Å3": {"Ti": 11.2, "Cu": 17.3, "Al": 11.2}}, "ground_state": {"method": "r²SCAN", "program": "our DFT code", "energy_above_hull_meV_per_atom": 27, "magnetic_order": "antiferromagnetic", "kind_of_order_is_decided_in_this_method": false}, "notes_on_the_results": {"notes": ["The remaining notes are on the crystal's structure and ground state.", "The magnetic order is undecided, since the lowest states are too close to rank with confidence."]}, "run_times": {"this_property": ["Our DFT code, r²SCAN single point with Bader charges (18 atoms, 450 k-points, spin-polarised): 30 s on 16 vCPUs (AMD EPYC)."]}}